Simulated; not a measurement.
{"formula": "Y6P2Te3S", "space_group": "C2/m", "property": "plasma frequency and Fermi velocity", "method": {"name": "r²SCAN+rVV10", "program": "The DFT code and BoltzTraP2 26.3.1", "known_error": "In our tests on 28 metals, its plasma frequencies missed the measured ones by 13% in the median and were mostly too high, most of all in the magnets Fe and FeSn, at 1.7 and 2.6 times the measured."}, "notes": ["BoltzTraP2 interpolated the bands from 13300 irreducible k-points. The sums over the Fermi surface are at 300 K, without spin–orbit coupling. The plasma frequency is Drude's, unscreened. All electrons are taken to have one mean free path λ, which isn't calculated. Correlations that make electrons heavier are left out."], "structure": {"cell": {"a": 18.321, "b": 4.094, "c": 8.439, "beta": 105.83}, "sites": [["Y", "4i", 0.1589, 0, 0.608], ["Y", "4i", 0.1758, 0, 0.0608], ["Y", "4i", 0.4895, 0, 0.2711], ["P", "4i", 0.3334, 0, 0.1676], ["Te", "2a", 0, 0, 0], ["Te", "4i", 0.3345, 0, 0.6661], ["S", "2c", 0, 0, 0.5]], "relaxed_in": "r²SCAN+rVV10", "starting_structure": "a calculated one from the Alexandria database"}, "values": {"plasma_frequency_eV": 3.34, "rms_fermi_velocity_1e5_m_per_s": 5.44, "resistivity_times_mean_free_path_1e-16_ohm_m2": 25.2, "lowest_plasma_frequency_eV": 2.3, "highest_plasma_frequency_eV": 3.8, "resistivity_times_mean_free_path_along_best_axis_1e-16_ohm_m2": 20.2, "resistivity_times_mean_free_path_along_worst_axis_1e-16_ohm_m2": 48.1}, "ground_state": {"method": "r²SCAN+rVV10", "program": "dft", "energy_above_hull_meV_per_atom": 18, "magnetic_order": "none"}, "notes_on_the_results": {"notes": ["The plasma frequency is 3.80 eV at 25° from [101], 3.71 along b and 2.30 at 17° from [10−1], with a root mean square of 3.34. On their own k-mesh, these sums have 0.37 states per eV and atom at the Fermi level.", "The resistivity times λ is 20.2 × 10⁻¹⁶ Ω m² at 24° from [101], 20.4 along b and 48.1 at 17° from [10−1], with a harmonic mean of 25.2."]}, "run_times": {"this_property": ["r²SCAN+rVV10 single point with band energies, 20 runs (12 atoms, 160 k-points): from 14 s (bands at 85 k-points) to 73 s (bands at 1,662 k-points) on 16 vCPUs (AMD EPYC), summing to 15 min.", "BoltzTraP2, band interpolation and Boltzmann transport, 4 runs (12 atoms, 5 bands): from 3 s (205 irreducible k-points) to 10 s (1,453 irreducible k-points) on 4 vCPUs (AMD EPYC), summing to 21 s.", "BoltzTraP2, band interpolation and Boltzmann transport, 2 runs (12 atoms, 5 bands): 42 s (4,521 irreducible k-points) and 7.8 min (13,300 irreducible k-points) on 32 vCPUs.", "Together these used 8.6 vCPU-hours."]}}